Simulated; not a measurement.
{"formula": "BaAgSb", "space_group": "I4_1md", "property": "effective masses", "method": {"name": "r²SCAN+rVV10 without spin–orbit coupling or phonons, as the bare bands' conductivity masses, averaged over each edge's carriers at 300 K", "program": "The DFT code and BoltzTraP2 26.3.1"}, "notes": ["A carrier's mass is the harmonic mean over directions.", "The distance to the next band is the least at one k-point, among the states within 0.1 eV of the edge.", "A density-of-states mass gives the effective density of states at 300 K, and can lie under the conductivity mass where a band isn't parabolic.", "Coordinates of k are in the reciprocal axes of the conventional cell."], "caution": "Some of these results are doubtful; see the notes after them.", "values": {"electron_mass_mₑ": 0.17, "electron_masses_by_direction_mₑ": {"in the ab plane": 0.17, "along c": 0.18}, "electron_density_of_states_mass_mₑ": 0.15, "effective_density_of_conduction_states_at_300_K_per_cm3": 1.4e+18, "conduction_bottom_at": "Γ", "distance_to_the_next_conduction_band_eV": 0.86, "hole_mass_mₑ": 0.56, "hole_masses_by_direction_mₑ": {"in the ab plane": 0.44, "along c": 1.2}, "hole_density_of_states_mass_mₑ": 1.7, "effective_density_of_valence_states_at_300_K_per_cm3": 5.4e+19, "valence_top_at": "near k = (0.38, 0, 1)", "distance_to_the_next_valence_band_eV": 0.63}, "structure": {"cell": {"a": 4.76, "c": 16.672}, "sites": [["Ba", "4a", 0, 0, 0], ["Ag", "4a", 0, 0, 0.4163], ["Sb", "4a", 0, 0, 0.5827]], "relaxed_in": "r²SCAN+rVV10", "starting_structure": "a calculated one from the Alexandria database"}, "ground_state": {"method": "r²SCAN+rVV10", "program": "dft", "energy_above_hull_meV_per_atom": 48, "magnetic_order": "none"}, "notes_on_the_results": {"notes": ["The gap of these bands, 0.37 eV, is well under HSE06's with spin–orbit coupling, 0.68, so a light band's mass is probably too light.", "The remaining notes are on the crystal's structure and ground state.", "The crystal lies 48 meV per atom above another structure of this formula, one from the Materials Project in space group P6_3/mmc.", "In r²SCAN+rVV10, a gap as narrow as this crystal's is often half the real one, or less."], "on_the_method": {"known_error": "These bands' gap is far from HSE06's, which our tests don't cover, and a light band's mass can then be off by a factor of two or more."}}, "run_times": {"this_property": ["r²SCAN+rVV10 single point with band energies, 2 runs (6 atoms, 147 k-points): 8 s (bands at 1 k-point) and 12 s (bands at 38 k-points) on 4 vCPUs (AMD EPYC).", "r²SCAN+rVV10 single point with band energies, 5 runs (6 atoms, 147 k-points): from 9 s (bands at 255 k-points) to 20 s (bands at 320 k-points) on 16 vCPUs, summing to 74 s.", "BoltzTraP2, band interpolation and Boltzmann transport (6 atoms, 5 bands, 699 irreducible k-points): 21 s on 4 vCPUs (AMD EPYC).", "Together these used 22 vCPU-minutes."]}}